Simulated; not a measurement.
{"formula": "K2Al2O3F2", "space_group": "C2/m", "property": "Seebeck coefficient against doping and temperature", "of": {"carriers": "electrons"}, "method": {"name": "Boltzmann equation at a constant relaxation time, on r²SCAN's bands with spin–orbit coupling", "program": "The DFT code and BoltzTraP2 26.3.1", "known_error": "In our only tests with gaps over 1 eV in r²SCAN, on three oxides and TiCoSb, whose gaps reach 2.2 eV, it fell short of all 14 measured coefficients, typically by a third."}, "notes": ["BoltzTraP2 interpolated the bands from 198 k-points that symmetry leaves distinct, and misses further points near the edges by about 1 meV.", "Each mass is that of one parabolic band with as many electrons and the same conductivity or Seebeck coefficient.", "The values without an axis are for grains of all orientations side by side. In so low a symmetry the axes are the conductivity's principal ones, which are found anew at each doping and temperature.", "While one sign of carrier conducts, the coefficient depends on how the relaxation time changes with energy, and not on its length. The second set of values has scattering in proportion to the density of states, which in doped crystals missed measurements by more, nearly always falling short, and sometimes had the wrong sign.", "The highest power factor is sought among the dopings of 10¹⁷ to 10²¹ per cm³ that give the coefficient the carriers' own sign, and leave the Fermi level within 0.5 eV of the gap.", "Doping only moves the Fermi level in the static crystal's bands, which is crude at 10²¹ per cm³. Phonon drag and polarons are left out, and whether the crystal can be so doped or so heated isn't calculated.", "The remaining notes are on the crystal's structure and ground state.", "The gap in r²SCAN is typically 20 to 30% too narrow, by our tests."], "caution": "Some of these results are doubtful; see the notes after them.", "structure": {"cell": {"a": 11.251, "b": 8.147, "c": 6.087, "beta": 91.72}, "sites": [["K", "4i", 0.1002, 0, 0.7421], ["K", "4i", 0.3387, 0, 0.3311], ["Al", "8j", 0.1257, 0.2982, 0.1468], ["O", "4e", 0.25, 0.25, 0], ["O", "4g", 0, 0.2363, 0], ["O", "4i", 0.3762, 0, 0.7646], ["F", "8j", 0.1318, 0.1834, 0.388]], "relaxed_in": "r²SCAN", "starting_structure": "a calculated one from the Materials Project"}, "values": {"net_doping_per_cm3": [1e+18, 1e+19, 1e+20, 1e+21], "seebeck_coefficient_microvolt_per_K": {"300 K": [-405, -214, -68, null], "600 K": [-494, -299, -124, null], "900 K": [-548, -351, -167, null]}, "seebeck_coefficient_with_scattering_by_density_of_states_microvolt_per_K": {"300 K": [-356, -172, -45, null], "600 K": [-447, -253, -89, null], "900 K": [-499, -303, -126, null]}, "seebeck_coefficient_by_axis_microvolt_per_K": {"best conducting": {"300 K": [-405, -214, -68, null], "600 K": [-494, -299, -124, null], "900 K": [-548, -351, -167, null]}, "second": {"300 K": [-404, -214, -68, null], "600 K": [-494, -299, -124, null], "900 K": [-548, -351, -167, null]}, "third": {"300 K": [-405, -214, -68, null], "600 K": [-494, -299, -124, null], "900 K": [-548, -351, -166, null]}}, "conductivity_over_relaxation_time_1e18_per_ohm_m_s": {"300 K": [0.056, 0.55, 5.4, null], "600 K": [0.055, 0.54, 5.3, null], "900 K": [0.053, 0.53, 5.2, null]}, "conductivity_over_relaxation_time_by_axis_1e18_per_ohm_m_s": {"best conducting": {"300 K": [0.056, 0.56, 5.4, null], "600 K": [0.055, 0.55, 5.4, null], "900 K": [0.054, 0.54, 5.3, null]}, "second": {"300 K": [0.055, 0.55, 5.4, null], "600 K": [0.054, 0.54, 5.3, null], "900 K": [0.053, 0.53, 5.2, null]}, "third": {"300 K": [0.055, 0.55, 5.4, null], "600 K": [0.054, 0.54, 5.3, null], "900 K": [0.053, 0.53, 5.2, null]}}, "fermi_level_above_the_conduction_band_bottom_eV": {"300 K": [-0.06, 0.01, 0.15, null], "600 K": [-0.17, -0.04, 0.14, null], "900 K": [-0.3, -0.12, 0.11, null]}, "conductivity_mass_in_electron_masses": {"300 K": [0.51, 0.51, 0.52, null], "600 K": [0.52, 0.52, 0.53, null], "900 K": [0.53, 0.53, 0.54, null]}, "seebeck_mass_in_electron_masses": {"300 K": [0.5, 0.5, 0.5, null], "600 K": [0.5, 0.5, 0.51, null], "900 K": [0.51, 0.51, 0.51, null]}, "highest_power_factor_over_relaxation_time_1e10_W_per_m_K2_s": {"300 K": 3.0, "600 K": 8.2, "900 K": 15}, "doping_at_that_power_factor_per_cm3": {"300 K": 3e+19, "600 K": 9e+19, "900 K": 2e+20}, "seebeck_coefficient_at_that_power_factor_microvolt_per_K": {"300 K": -130, "600 K": -132, "900 K": -133}, "gap_of_these_bands_eV": 4.8}, "ground_state": {"method": "r²SCAN", "program": "dft", "energy_above_hull_meV_per_atom": 23, "magnetic_order": "none"}, "notes_on_the_results": {"notes": ["The bands have a gap of 4.80 eV, against a gap of 4.80 eV without spin–orbit coupling.", "Within 0.3 eV of their bottom, the conduction bands have minima at Γ (one valley).", "A null Seebeck coefficient at one doping is where the Fermi level would lie over 0.5 eV beyond the gap, which wasn't calculated."]}, "run_times": {"this_property": ["r²SCAN+SOC single point with band energies, 3 runs (18 atoms, 32 k-points): from 11 s (bands at 19 k-points) to 43 s (bands at 164 k-points) on 16 vCPUs (AMD EPYC), summing to 73 s.", "BoltzTraP2, band interpolation and Boltzmann transport (18 atoms, 9 bands, 198 irreducible k-points): 6 s on 4 vCPUs (AMD EPYC).", "BoltzTraP2, band interpolation and search for valleys (18 atoms, 9 bands, 198 irreducible k-points): 4 s on 4 vCPUs (AMD EPYC).", "Together these used 20 vCPU-minutes."]}}